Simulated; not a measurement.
{"material": "amorphous Si₆₂Ca₃₈ oxynitride with 43% N", "family": "silicate glasses and oxynitrides", "design": {"base": "Si", "second": "Ca", "second_percent": 38, "third": null, "third_percent": 0, "fourth": null, "fourth_percent": 0, "nitrogen": 43}, "nominal_atomic_percent": {"Ca": 16.29, "N": 24.57, "O": 32.57, "Si": 26.57}, "method": "The learned potential PET-MAD-S 1.6 cooled 6 melts of about 98 atoms (starting temperature 3500 to 4100 K) at 78 to 91 K/ps, with its pressure corrected to DFT's, to 45% of their starting temperature, and then to 300 K in a few ps. r²SCAN+rVV10 then relaxed each glass's atoms and volume at 0 K. Springs kept the hot anions from pairing. So fast a quench leaves more disorder than a real glass has, and the composition may really crystallise or unmix. VASP then calculated the cells in r²SCAN+rVV10 at one k-point, without spin. A cell counts as relaxed if no force is over 0.15 eV/Å. A learned potential proposes how the ions follow a strain or a field, and directions in which it slides are pinned. That can leave one cell's modulus a fifth too high. The moduli are Voigt's averages, an upper bound. Neighbours are counted within 1.32 times the cation's usual distance to its three nearest anions, and their means are over the cations. The mean bond length averages each kind of bond's median. The formation energy is from the elements' crystals and molecules, whose runs had their own cutoff and k-meshes, with no correction. The electrons' responses are plain r²SCAN's. The spectrum is of independent electrons on a finer mesh, with the empty bands raised by HSE06's shift. Tauc's line is fitted where α is 30,000 to 200,000 per cm, and no gap is given where it ends well below the cells' lowest transitions. The index is at 633 nm, from ε∞ in a finite field, with that spectrum's dispersion.", "check_against_measurements": {"summary": "Against measurements on dense films and bulk glasses of oxides and oxynitrides, this method's mean error, and its root-mean-square error in a change, were: density 1% low and 5% (45 cases); Young's modulus 18% low and 21% (29 cases); index 1% high and 3% (34 cases); dielectric constant κ 3% low and 37% (76 cases); Tauc gap 13% low and 23% (31 cases, and 1 with no value). Over amorphous materials of all sorts, they were 1% high and 2% for 50 bond lengths, and 1% high and 13% for 53 coordination numbers. No formation energy or thermal conductivity was compared.", "properties": {"density": {"bar": "met", "least_change_taken_as_resolved": "12%"}, "Young's modulus": {"bar": "missed, with an error in a change of 21% (23% among films), against a bar of 11% and 64% for predicting no change", "least_change_taken_as_resolved": "26%"}, "refractive index": {"bar": "missed, with an error in a change of 4.1% among films, against a bar of 3.5% and 19% for predicting no change", "least_change_taken_as_resolved": "7%"}, "dielectric constant κ": {"bar": "missed, with an error in a change of 37% (45% among films), against a bar of 15% and 90% for predicting no change", "least_change_taken_as_resolved": "57%"}, "Tauc gap": {"bar": "missed, with an error in a change of 23%, against a bar of 9% and 39% for predicting no change", "least_change_taken_as_resolved": "26%"}, "mean bond length": {"bar": "missed, with an error in a change of 2.7% among films, against a bar of 2% and 22% for predicting no change", "least_change_taken_as_resolved": "4%"}, "mean coordination number": {"bar": "missed, with an error in a change of 13% (15% among films), against a bar of 10% and 69% for predicting no change", "least_change_taken_as_resolved": "17%"}}}, "density_g_per_cm3": {"mean": 2.903, "standard_error": 0.02, "cells": 6}, "youngs_modulus_gpa": {"mean": 111.891, "standard_error": 3.951, "cells": 6}, "refractive_index": {"mean": 1.817, "standard_error": 0.005, "cells": 4}, "static_dielectric_constant": {"mean": 9.553, "standard_error": 0.166, "cells": 4}, "tauc_gap_ev": {"mean": 5.094, "standard_error": 0.048, "cells": 4}, "mean_coordination": {"mean": 4.802, "standard_error": 0.044, "cells": 6}, "mean_bond_length_angstrom": {"mean": 2.054, "standard_error": 0.008, "cells": 6}, "formation_energy_ev_per_atom": {"mean": -2.317, "standard_error": 0.009, "cells": 6}, "reuss_lower_bound_on_youngs_modulus_gpa": 102.874, "neighbours": {"Ca": {"N": {"number": 2.448, "median_distance_angstrom": 2.521}, "O": {"number": 3.667, "median_distance_angstrom": 2.394}}, "N": {"Ca": {"number": 1.632, "median_distance_angstrom": 2.521}, "Si": {"number": 2.264, "median_distance_angstrom": 1.71}}, "O": {"Ca": {"number": 1.833, "median_distance_angstrom": 2.394}, "Si": {"number": 1.547, "median_distance_angstrom": 1.659}}, "Si": {"N": {"number": 2.09, "median_distance_angstrom": 1.71}, "O": {"number": 1.904, "median_distance_angstrom": 1.659}}}, "spectrum": {"note": "Near and below the gap it includes the defect states that so fast a quench leaves.", "photon_energy_ev": [4.1, 4.6, 5.1, 5.6, 6.1, 6.6, 7.1, 7.6, 8.1], "epsilon_2": [0.0, 0.006, 0.036, 0.16, 0.446, 0.911, 1.5, 2.157, 2.582]}, "notes_on_the_results": {"remarks": ["HSE06's highest filled and lowest empty levels at Γ, which may be a defect's, lie 4.47, 4.48, 4.45, 4.43 eV apart in the cells. It puts the six levels on each side of the gap 1.02 eV further apart, on average, than r²SCAN does.", "Tauc's line is fitted to the cells' mean r²SCAN spectrum of independent electrons, raised by that much, where α is 30,000 to 200,000 cm⁻¹. α first reaches 10,000 cm⁻¹ at 5.30 eV and 100,000 cm⁻¹ at 6.40 eV.", "The cells' own indices are 1.831, 1.816, 1.815, 1.807, and those cells' mean density is 2.927 g/cm³."]}, "run_times": ["melt and quench on the learned potential PET-MAD-S 1.6 (with VASP's single points, to correct its pressure), 6 runs (98 atoms): 6,535 to 7,642 s each on 4 vCPUs (AMD EPYC).", "r²SCAN+rVV10 relaxation in VASP, 6 runs (98 atoms): 278 to 332 s each on 16 vCPUs (AMD EPYC).", "r²SCAN response to a field in VASP, 4 runs (98 atoms): 1,429 to 2,884 s each on 16 vCPUs (AMD EPYC).", "r²SCAN+rVV10 force constants in VASP, 4 runs (98 atoms): 440 to 796 s each on 16 vCPUs (AMD EPYC, Intel Xeon).", "r²SCAN+rVV10 elastic constants in VASP, 6 runs (98 atoms): 662 to 1,001 s each on 16 vCPUs (AMD EPYC, Intel Xeon).", "HSE06 levels in VASP, 4 runs (98 atoms): 152 to 191 s each on 16 vCPUs (AMD EPYC, Intel Xeon).", "r²SCAN optical spectrum in VASP, 4 runs (98 atoms): 505 to 841 s each on 16 vCPUs (AMD EPYC)."]}